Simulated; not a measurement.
{"material": "amorphous B₆₈C₃₂ at 1.972 g/cm³", "nominal_atomic_percent": {"B": 68.0, "C": 32.0}, "how_its_cells_were_made": "Learned potentials (NEPs) cooled 6 melts of about 100 atoms (starting temperature 2600 to 3000 K) at 6.2 to 25 K/ps, at the stated density. Of several coolings of each, the amorphous one of lowest energy was annealed by the learned potential PET-MAD. The amorphous ones were 6 from NEP89. VASP, in r²SCAN+rVV10 without spin, then relaxed each glass's atoms at 0 K. Springs hindered gas molecules from forming while it was hot. The density is an input. So fast a quench leaves far more dangling bonds than a real film has, and the composition may really crystallise or unmix.", "cell": "Number 4 of 6. One cell's values scatter about the glass's.", "atoms_in_the_cell": {"B": 68, "C": 32}, "structure": {"method": "A learned potential's quench, last relaxed in r²SCAN+rVV10 by our DFT code.", "cubic_cell_side_angstrom": 9.805, "positions_angstrom": {"B": [[8.49, 3.26, 3.49], [6.98, 4.16, 3.24], [2.86, 5.46, 2.05], [9.21, 1.88, 2.59], [8.23, 5.29, 1.2], [8.21, 4.35, 8.09], [1.91, 3.29, 8.88], [3.59, 4.7, 5.91], [7.74, 6.86, 3.02], [9.46, 9.66, 7.32], [0.8, 0.21, 4.76], [1.6, 6.84, 2.13], [0.19, 6.05, 2.53], [5.49, 0.65, 5.72], [0.0, 2.24, 8.32], [8.26, 2.4, 6.03], [7.24, 9.24, 8.55], [3.12, 1.19, 3.65], [6.67, 8.49, 1.2], [5.8, 6.29, 1.96], [9.78, 8.28, 8.31], [0.43, 7.07, 6.39], [8.76, 3.74, 0.71], [1.85, 5.68, 9.45], [4.62, 7.74, 4.23], [2.06, 4.62, 6.89], [1.31, 9.43, 2.15], [2.44, 0.24, 5.04], [2.67, 4.67, 4.39], [7.87, 6.69, 7.57], [8.48, 0.67, 6.09], [0.3, 2.87, 1.35], [4.91, 6.4, 5.24], [1.85, 8.42, 4.56], [6.08, 4.49, 6.9], [2.71, 6.45, 0.8], [0.19, 5.66, 8.81], [3.78, 7.97, 2.81], [7.73, 9.36, 4.94], [4.62, 3.72, 3.5], [3.15, 8.4, 6.2], [1.59, 1.62, 4.41], [6.6, 1.12, 3.41], [9.36, 9.14, 5.5], [3.11, 3.09, 5.05], [9.45, 7.54, 4.9], [6.51, 2.62, 5.68], [1.0, 4.9, 5.16], [7.15, 2.1, 7.45], [5.99, 8.28, 6.59], [8.25, 5.05, 5.79], [0.39, 0.68, 3.14], [6.02, 7.3, 9.15], [4.52, 6.4, 3.17], [1.0, 0.96, 9.51], [9.46, 4.46, 2.09], [0.37, 3.32, 3.05], [7.82, 0.97, 0.63], [6.01, 4.1, 4.72], [4.17, 7.2, 1.36], [7.7, 3.76, 4.9], [3.13, 9.43, 3.11], [2.3, 5.83, 5.69], [1.06, 6.94, 0.46], [1.42, 3.37, 4.36], [2.11, 1.11, 7.53], [7.42, 2.33, 2.51], [4.4, 2.26, 7.39]], "C": [[1.07, 9.49, 0.58], [8.57, 2.9, 7.64], [9.11, 6.62, 3.77], [1.01, 2.48, 0.02], [9.46, 6.87, 7.78], [5.65, 7.3, 0.72], [4.31, 0.86, 6.61], [3.67, 4.93, 3.16], [4.25, 2.31, 4.01], [5.17, 5.02, 5.73], [5.57, 1.61, 4.53], [2.0, 8.21, 3.0], [0.64, 0.93, 7.91], [2.91, 2.49, 7.91], [2.9, 3.3, 6.59], [1.98, 7.39, 5.88], [7.45, 5.31, 7.1], [8.33, 2.23, 1.18], [0.73, 8.35, 9.69], [6.74, 9.6, 6.13], [7.22, 9.53, 0.23], [7.21, 8.33, 2.65], [7.07, 5.53, 2.31], [3.07, 0.18, 6.64], [7.42, 0.46, 7.39], [1.51, 4.74, 8.35], [7.21, 9.43, 3.5], [4.69, 7.84, 5.77], [6.68, 7.8, 7.94], [9.46, 5.81, 5.11], [5.81, 2.98, 7.27], [8.6, 4.84, 9.5]]}}, "density": {"method": "It's an input.", "g_per_cm3": 1.97}, "pressure": {"method": "The static pressure at that density, in r²SCAN+rVV10 by our DFT code.", "known_error": "It was within 1.5 GPa of VASP's in 19 films. It depends on the quench, and isn't a prediction of a deposited film's stress.", "gpa": -3.6}, "thermal_conductivity": {"method": "Calculated by the harmonic theory of Allen and Feldman, in r²SCAN+rVV10 without spin, by our plane-wave PAW DFT code. That relaxed the cell's atoms again at its volume, to 0.003 eV/Å, and found its force constants by perturbation theory, at 500 eV and the k-point (¼, ¼, ¼). They were interpolated to 4×4×4 wavevectors. The long-ranged forces of the Born charges are left out in this cell, where the filled and empty levels at that k-point, which may be a defect's, lie within 0.5 eV, and the levels there are smeared by 0.05 eV. A mode's diffusivity sums its couplings to the others by the heat flux, and we gave that sum's delta function a Gaussian's standard deviation of 2.1 meV, which is four spacings of the lower half of the modes. The modes have Bose–Einstein statistics, and the structure is frozen at every temperature. Anharmonicity, the long free paths of sound waves, any electrons' heat and a film's interfaces are left out.", "known_error": "It failed its check, and can read far too low. For 17 films of silicon nitride, silicon and carbon at room temperature, it gave a median 0.7 of the measured value, and 0.4 to 1.0 for eight in ten. It told them apart no better than one constant does. Hydrogenated silicon came out at a third of the measured value, and a bulk diamond-like carbon at under a tenth. Three carbon films read 0.8 to 1.5 at room temperature, and 0.4 to 0.9 at 100 K.", "cautions": ["Some of these results are doubtful; see the notes after them."], "at_300_k_w_per_m_k": 1.43, "along_x_y_and_z_at_300_k_w_per_m_k": [1.25, 1.63, 1.41], "by_temperature_w_per_m_k": {"100 K": 0.422, "150 K": 0.736, "200 K": 1.02, "250 K": 1.25, "300 K": 1.43, "400 K": 1.68, "500 K": 1.83, "600 K": 1.92}, "notes_on_the_results": {"cautions": ["In this cell, halving or doubling the Gaussian changes the value at 100 K by 21%."]}}, "run_times": ["r²SCAN+rVV10 relaxation, perturbation theory and Allen–Feldman sums in our DFT code (100 atoms): 308 s on 16 vCPUs (AMD EPYC)."]}